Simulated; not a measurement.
{"formula": "MgNiRh4In2", "space_group": "P4/mmm", "property": "electric field gradients and quadrupole couplings", "method": {"name": "r²SCAN", "program": "our DFT code", "known_error": "In our tests on 74 crystals, none a known magnet or with a U, 83 quadrupole couplings lay typically 10% from the measured ones, but small ones can be far off, and in four salts with nearly degenerate d orbitals Fe's Mössbauer splittings were mostly 1.6 to 3 times too large."}, "notes": ["The gradients are for atoms at rest. Vzz is the tensor's principal value of largest size. A coupling is the size of eQVzz/h, for the isotope's tabulated quadrupole moment Q (Stone, IAEA, INDC(NDS)-0833, 2021). A site's number counts its element's sites in the structure's order.", "Spin–orbit coupling is left out, which can move the gradients at and beside In. In our tests it moved some heavy elements' by next to nothing, and Bi's in Bi₂Se₃ by over half.", "The gradient at Ni is less sure than the known error says. In our repeats of gradients over 0.3 × 10²¹ V/m² that passed our other checks, our DFT code's and VASP's sizes differed by over a quarter at 17 of 48 sites of Ni and 12 of 44 of Ir, against 4% of all others.", "The gradients are those of the magnetic state, whose order, uneven filling of the orbitals or slight distortion can give a site a gradient or an asymmetry that the structure's symmetry forbids. Where it makes a site's atoms differ, the largest is given. An NQR line leaves out the hyperfine field of that order, which would split it.", "The remaining notes are on the crystal's structure and ground state.", "r²SCAN can give a metal moments that are too large, or that the real one lacks, and can choose the wrong order."], "caution": "Some of these results are doubtful; see the notes after them.", "values": {"sites": {"Mg": {"Vzz_1e21_V_per_m2": -0.08, "asymmetry": 0.0, "isotope": "25Mg", "quadrupole_coupling_size_MHz": 0.386, "highest_NQR_line_MHz": 0.116}, "Ni": {"Vzz_1e21_V_per_m2": 2.06, "asymmetry": 0.0, "isotope": "61Ni", "quadrupole_coupling_size_MHz": 8.09, "highest_NQR_line_MHz": 4.04}, "Rh": {"Vzz_1e21_V_per_m2": 1.24, "asymmetry": 0.6}, "In1": {"Vzz_1e21_V_per_m2": -1.23, "asymmetry": 0.0, "Vzz_axis": "along c", "isotope": "115In", "quadrupole_coupling_size_MHz": 23.0, "highest_NQR_line_MHz": 3.83}, "In2": {"Vzz_1e21_V_per_m2": 1.43, "asymmetry": 0.0, "Vzz_axis": "along c", "isotope": "115In", "quadrupole_coupling_size_MHz": 26.8, "highest_NQR_line_MHz": 4.46}}}, "structure": {"cell": {"a": 4.398, "c": 6.224}, "sites": [["Mg", "1a", 0, 0, 0], ["Ni", "1d", 0.5, 0.5, 0.5], ["Rh", "4i", 0, 0.5, 0.2589], ["In", "1b", 0, 0, 0.5], ["In", "1c", 0.5, 0.5, 0]], "relaxed_in": "r²SCAN", "starting_structure": "a calculated one from the Open Quantum Materials Database"}, "ground_state": {"method": "r²SCAN", "program": "our DFT code", "energy_above_hull_meV_per_atom": 52, "magnetic_order": "ferromagnetic"}, "notes_on_the_results": {"notes": ["By Löwdin's projections, In1's p orbital along the axis of Vzz holds 0.82 electrons, and the two across it 0.77 each on average; In2's p orbital along the axis of Vzz holds 0.80 electrons, and the two across it 0.84 each on average. These counts move charge from anions to cations, so they compare only between sites with like neighbours, and to about 0.03 electron. In our tests an imbalance of under 0.2 electron followed the gradient poorly.", "At Mg, Ni and Rh, a coarser mesh of k-points may change the gradient by up to a quarter, or by 0.04 × 10²¹ V/m² where it is small."]}, "run_times": {"this_property": ["Our DFT code, r²SCAN single point with electric field gradients, 2 runs (8 atoms, spin-polarised): 33 s (1,536 k-points) and 68 s (3,042 k-points) on 16 vCPUs (AMD EPYC).", "Our DFT code, r²SCAN single point (8 atoms, 784 k-points, spin-polarised): 78 s on 4 vCPUs (AMD EPYC).", "Together these used 32 vCPU-minutes."]}}